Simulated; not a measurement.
{"formula": "Ba2Au3Al4Sn", "space_group": "P-4m2", "property": "Bader charges", "method": {"name": "r²SCAN, with Bader's analysis of the density", "program": "our DFT code", "known_error": "In our tests on over 100 crystals, our DFT code's and VASP's mean charges of an element differed by 0.01 e in the median, and by about 0.3 e at most, in perchlorates, where our DFT code's match a calculation with all the electrons."}, "notes": ["Sites are numbered by element in the order of the structure's list, and are given only where an element's atoms differ by 0.05 e or more.", "A Bader charge is not an oxidation state: in a salt it's usually smaller, and in an alloy it also counts how the atoms share the space.", "Our own script averages the atoms' charges, and gives any maximum of the density on a bond between two like atoms of a non-metal or metalloid to those atoms.", "Electrons between the atoms, as in an electride, count as an atom's unless the density has a maximum there.", "The values leave out spin–orbit coupling."], "values": {"mean_charges_e": {"Ba": 1.24, "Au": -2.2, "Al": 1.28, "Sn": -0.98}, "charges_of_unlike_sites_e": {"Au1": -1.53, "Au2": -2.54, "Al1": 1.42, "Al2": 1.42, "Al3": 1.13}, "mean_basin_volumes_Å3": {"Ba": 25.6, "Au": 34.4, "Al": 12.2, "Sn": 30.6}}, "structure": {"cell": {"a": 4.636, "c": 10.889}, "sites": [["Ba", "2g", 0, 0.5, 0.2535], ["Au", "1a", 0, 0, 0], ["Au", "2g", 0, 0.5, 0.6186], ["Al", "1c", 0.5, 0.5, 0.5], ["Al", "1d", 0, 0, 0.5], ["Al", "2g", 0, 0.5, 0.8588], ["Sn", "1b", 0.5, 0.5, 0]], "relaxed_in": "r²SCAN", "starting_structure": "a calculated one from the Alexandria database"}, "ground_state": {"method": "r²SCAN", "program": "our DFT code", "energy_above_hull_meV_per_atom": 72, "magnetic_order": "none"}, "run_times": {"this_property": ["Our DFT code, r²SCAN single point with Bader charges (10 atoms, 384 k-points): 71 s on 4 vCPUs (Intel Xeon)."]}}